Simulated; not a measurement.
{"formula": "C15H18INO", "space_group": "P-1", "property": "electric field gradients and quadrupole couplings", "method": {"name": "r²SCAN+rVV10", "program": "dft", "known_error": "In our tests on 74 crystals, 83 quadrupole couplings of various elements lay typically 10% from the measured ones, and within 25% four times in five, though small ones can be far off."}, "notes": ["The gradients are for atoms at rest. Vzz is the tensor's principal value of largest size. A coupling is the size of eQVzz/h, for the isotope's tabulated quadrupole moment Q (Stone, IAEA, INDC(NDS)-0833, 2021). A site's number counts its element's sites in the structure's order.", "Spin–orbit coupling is left out, which can move the gradients at and beside I. In our tests it moved some heavy elements' by next to nothing, and Bi's in Bi₂Se₃ by over half.", "Our tests had no ²H, and no ¹⁴N in a molecule. Where water or a CH₃, NH₃ or NH₄ group turns, a measured coupling is an average, and can be far smaller.", "The remaining notes are on the crystal's structure and ground state.", "In a crystal of molecules, the gap in r²SCAN+rVV10 was typically 35 to 45% narrower than by G₀W₀ in our tests."], "caution": "Some of these results are doubtful; see the notes after them.", "values": {"sites": {"C1": {"Vzz_1e21_V_per_m2": 3.33, "asymmetry": 0.71}, "C2": {"Vzz_1e21_V_per_m2": 2.64, "asymmetry": 0.39}, "C3": {"Vzz_1e21_V_per_m2": 0.83, "asymmetry": 0.56}, "C4": {"Vzz_1e21_V_per_m2": 2.38, "asymmetry": 0.1}, "C5": {"Vzz_1e21_V_per_m2": -2.28, "asymmetry": 0.21}, "C6": {"Vzz_1e21_V_per_m2": 0.81, "asymmetry": 0.81}, "C7": {"Vzz_1e21_V_per_m2": 3.38, "asymmetry": 0.21}, "C8": {"Vzz_1e21_V_per_m2": 0.53, "asymmetry": 0.91}, "C9": {"Vzz_1e21_V_per_m2": 0.68, "asymmetry": 0.65}, "C10": {"Vzz_1e21_V_per_m2": -0.36, "asymmetry": 0.19}, "C11": {"Vzz_1e21_V_per_m2": -2.67, "asymmetry": 0.77}, "C12": {"Vzz_1e21_V_per_m2": 2.88, "asymmetry": 0.15}, "C13": {"Vzz_1e21_V_per_m2": -0.57, "asymmetry": 0.42}, "C14": {"Vzz_1e21_V_per_m2": 2.1, "asymmetry": 0.3}, "C15": {"Vzz_1e21_V_per_m2": 0.85, "asymmetry": 0.45}, "H1": {"Vzz_1e21_V_per_m2": 2.72, "asymmetry": 0.03, "isotope": "2H", "quadrupole_coupling_size_MHz": 0.188, "highest_NQR_line_MHz": 0.142}, "H2": {"Vzz_1e21_V_per_m2": 2.86, "asymmetry": 0.06, "isotope": "2H", "quadrupole_coupling_size_MHz": 0.198, "highest_NQR_line_MHz": 0.151}, "H3": {"Vzz_1e21_V_per_m2": 2.85, "asymmetry": 0.02, "isotope": "2H", "quadrupole_coupling_size_MHz": 0.197, "highest_NQR_line_MHz": 0.149}, "H4": {"Vzz_1e21_V_per_m2": 2.76, "asymmetry": 0.03, "isotope": "2H", "quadrupole_coupling_size_MHz": 0.191, "highest_NQR_line_MHz": 0.145}, "H5": {"Vzz_1e21_V_per_m2": 2.73, "asymmetry": 0.02, "isotope": "2H", "quadrupole_coupling_size_MHz": 0.189, "highest_NQR_line_MHz": 0.142}, "H6": {"Vzz_1e21_V_per_m2": 2.62, "asymmetry": 0.01, "isotope": "2H", "quadrupole_coupling_size_MHz": 0.181, "highest_NQR_line_MHz": 0.136}, "H7": {"Vzz_1e21_V_per_m2": 2.72, "asymmetry": 0.02, "isotope": "2H", "quadrupole_coupling_size_MHz": 0.188, "highest_NQR_line_MHz": 0.142}, "H8": {"Vzz_1e21_V_per_m2": 2.77, "asymmetry": 0.02, "isotope": "2H", "quadrupole_coupling_size_MHz": 0.191, "highest_NQR_line_MHz": 0.145}, "H9": {"Vzz_1e21_V_per_m2": 2.76, "asymmetry": 0.02, "isotope": "2H", "quadrupole_coupling_size_MHz": 0.191, "highest_NQR_line_MHz": 0.144}, "H10": {"Vzz_1e21_V_per_m2": 2.69, "asymmetry": 0.05, "isotope": "2H", "quadrupole_coupling_size_MHz": 0.186, "highest_NQR_line_MHz": 0.142}, "H11": {"Vzz_1e21_V_per_m2": 2.77, "asymmetry": 0.01, "isotope": "2H", "quadrupole_coupling_size_MHz": 0.191, "highest_NQR_line_MHz": 0.144}, "H12": {"Vzz_1e21_V_per_m2": 2.75, "asymmetry": 0.01, "isotope": "2H", "quadrupole_coupling_size_MHz": 0.19, "highest_NQR_line_MHz": 0.143}, "H13": {"Vzz_1e21_V_per_m2": 2.84, "asymmetry": 0.05, "isotope": "2H", "quadrupole_coupling_size_MHz": 0.196, "highest_NQR_line_MHz": 0.15}, "H14": {"Vzz_1e21_V_per_m2": 2.74, "asymmetry": 0.04, "isotope": "2H", "quadrupole_coupling_size_MHz": 0.189, "highest_NQR_line_MHz": 0.144}, "H15": {"Vzz_1e21_V_per_m2": 2.75, "asymmetry": 0.03, "isotope": "2H", "quadrupole_coupling_size_MHz": 0.19, "highest_NQR_line_MHz": 0.144}, "H16": {"Vzz_1e21_V_per_m2": 2.7, "asymmetry": 0.01, "isotope": "2H", "quadrupole_coupling_size_MHz": 0.187, "highest_NQR_line_MHz": 0.141}, "H17": {"Vzz_1e21_V_per_m2": 2.89, "asymmetry": 0.09, "isotope": "2H", "quadrupole_coupling_size_MHz": 0.199, "highest_NQR_line_MHz": 0.154}, "H18": {"Vzz_1e21_V_per_m2": 2.77, "asymmetry": 0.04, "isotope": "2H", "quadrupole_coupling_size_MHz": 0.191, "highest_NQR_line_MHz": 0.145}, "O": {"Vzz_1e21_V_per_m2": -15.3, "asymmetry": 0.15, "isotope": "17O", "quadrupole_coupling_size_MHz": 9.48, "highest_NQR_line_MHz": 2.83}, "N": {"Vzz_1e21_V_per_m2": -8.46, "asymmetry": 0.13, "isotope": "14N", "quadrupole_coupling_size_MHz": 4.18, "highest_NQR_line_MHz": 3.27}, "I": {"Vzz_1e21_V_per_m2": 109, "asymmetry": 0.09, "Vzz_axis": "towards a neighbouring C", "isotope": "127I", "quadrupole_coupling_size_MHz": 1818, "highest_NQR_line_MHz": 545}}}, "structure": {"cell": {"a": 8.474, "b": 8.888, "c": 9.785, "alpha": 114.07, "beta": 93.49, "gamma": 98.1}, "sites": [["C", "2i", 0.0367, 0.1484, 0.2837], ["C", "2i", 0.0447, 0.783, 0.3354], ["C", "2i", 0.0994, 0.7923, 0.7743], ["C", "2i", 0.1267, 0.6904, 0.3891], ["C", "2i", 0.1276, 0.9018, 0.2929], ["C", "2i", 0.1333, 0.2187, 0.689], ["C", "2i", 0.1412, 0.1357, 0.8006], ["C", "2i", 0.1568, 0.2596, 0.9661], ["C", "2i", 0.2436, 0.3887, 0.7411], ["C", "2i", 0.2429, 0.5029, 0.9068], ["C", "2i", 0.2929, 0.9183, 0.2947], ["C", "2i", 0.2952, 0.7149, 0.4019], ["C", "2i", 0.2853, 0.4139, 1.0045], ["C", "2i", 0.3759, 0.8288, 0.354], ["C", "2i", 0.386, 0.6098, 0.4526], ["H", "2i", 0.0408, 0.2996, 0.9878], ["H", "2i", 0.062, 0.5982, 0.4215], ["H", "2i", 0.054, 0.6676, 0.7655], ["H", "2i", 0.1485, 0.8753, 0.8911], ["H", "2i", 0.1236, 0.5354, 0.9262], ["H", "2i", 0.1665, 0.1335, 0.5813], ["H", "2i", 0.18, 0.1954, 0.0377], ["H", "2i", 0.1973, 0.7848, 0.7054], ["H", "2i", 0.2112, 0.4465, 0.6664], ["H", "2i", 0.2378, 0.0633, 0.782], ["H", "2i", 0.2944, 0.4972, 0.1242], ["H", "2i", 0.3268, 0.6208, 0.9384], ["H", "2i", 0.336, 0.5905, 0.5456], ["H", "2i", 0.3762, 0.4844, 0.3614], ["H", "2i", 0.3668, 0.3685, 0.7251], ["H", "2i", 0.403, 0.377, 0.9841], ["H", "2i", 0.5056, 0.8444, 0.3584], ["H", "2i", 0.5127, 0.666, 0.4887], ["O", "2i", 0.1583, 0.245, 0.3615], ["N", "2i", 0.0173, 0.9786, 0.2418], ["I", "2i", 0.4195, 0.0409, 0.1802]], "relaxed_in": "r²SCAN+rVV10", "starting_structure": "a measured one from the Crystallography Open Database"}, "ground_state": {"method": "r²SCAN+rVV10", "program": "dft", "energy_above_hull_meV_per_atom": 158, "magnetic_order": "none"}, "notes_on_the_results": {"notes": ["By Löwdin's projections, I's p orbital along the axis of Vzz holds 1.11 electrons, and the two across it 1.93 each on average. These counts move charge from anions to cations, so they compare only between sites with like neighbours, and to about 0.03 electron. In our tests such counts followed large changes of a gradient, but not always those of about 10%.", "Where the asymmetry is near 1, Vzz's sign and axis say little.", "The remaining notes are on the crystal's structure and ground state.", "Its volume ends 6% smaller than in the measured structure from which it began. The calculation leaves out thermal and zero-point expansion."]}, "run_times": {"this_property": ["r²SCAN+rVV10 single point with electric field gradients (72 atoms, 75 k-points): 39 s on 16 vCPUs (Intel Xeon).", "r²SCAN+rVV10 single point (72 atoms, 75 k-points): 91 s on 16 vCPUs (Intel Xeon).", "Together these used 35 vCPU-minutes."]}}